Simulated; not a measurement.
{"formula": "Sc2Zn2Sn", "space_group": "P4/mbm", "property": "optical response and colour of a metal", "method": {"name": "r²SCAN", "program": "dft", "known_error": "In our tests on 21 metals, its reflectance near 633 nm missed the measured one by 4 percentage points in the median, but by 19 to 28 in copper, TiN and AuAl₂, and in an earlier test by 38 in VN."}, "notes": ["The spectrum is that of independent particles, without local fields or spin–orbit coupling. The free electrons' damping isn't calculated, but taken as 0.1 eV. The transitions between bands are smeared by 0.1 eV, and their lifetimes, which would smooth peaks and dips, are left out.", "A reflectance is a flat surface's at normal incidence, and the colour is that of its mirror reflection in daylight. They and ε are means over polarisations. The film is free-standing and has that mean ε, and the sunlight is AM1.5G. The sphere is far smaller than the wavelength, and a value for a range is a mean over photon energy.", "The lowest plasmon is taken as the first energy at which ε₁ rises through zero with an ε₂ under 2, or under 5 if that zero is sharp. The strongest peak of energy loss can lie far higher. Over 8 eV ε₁ often grazes zero, so the plasmon can be many eV wide, and another zero could have counted. Its energy hasn't been tested against measurement."], "values": {"unscreened_plasma_energy_of_free_electrons_eV": 3.0, "polarisation_of_plasmon_and_onset": "none, as they are those of the mean ε", "lowest_plasmon_eV": 13.98, "interband_onset_eV": null, "reflectance_percent": {"450 nm": 49, "550 nm": 50, "633 nm": 53, "650 nm": 54}, "permittivity_at_633_nm": {"ε1": -0.29, "ε2": 23}, "interband_ε2": {"0.5 eV": 21, "0.75 eV": 27, "1 eV": 36, "1.25 eV": 32, "1.5 eV": 23, "2 eV": 22, "3 eV": 13, "5 eV": 10}, "plasmonic_quality_−ε1/ε2_at_633_nm": 0.01, "colour_CIELAB": {"L*": 76, "a*": 2, "b*": 1, "C*": 2}, "sunlight_absorbed_by_an_opaque_piece_percent": 45, "daylight_through_a_10_nm_film_percent": 24, "width_of_hyperbolic_range_eV": 0.0, "absorption_of_a_small_sphere_in_water_um2_per_um3": {"400 to 700 nm": 15, "700 to 1350 nm": 5.2}, "mean_interband_ε2_from_800_to_2500_nm": 29}, "structure": {"cell": {"a": 6.817, "c": 4.192}, "sites": [["Sc", "4g", 0.168, 0.668, 0], ["Zn", "4h", 0.3751, 0.8751, 0.5], ["Sn", "2b", 0, 0, 0.5]], "relaxed_in": "r²SCAN", "starting_structure": "a calculated one from the Alexandria database"}, "ground_state": {"method": "r²SCAN", "program": "dft", "energy_above_hull_meV_per_atom": 39, "magnetic_order": "none"}, "notes_on_the_results": {"notes": ["The free electrons' plasma energy is 3.00 eV (3.0 across c and 3.1 along c). The mean ε₁ first rises through zero at 0.61 eV, but with an ε₂ of 25 that is too damped to count as a plasmon. The lowest zero that is sharp, or has little loss, is the plasmon at 13.98 eV.", "Up to 8 eV, the mean ε₂ of the transitions between bands has a local peak of 36 at 1.1 eV. It is already over 1 at 0.3 eV, the lowest energy that is looked at, so no onset is given. A clear window, in which it stays under 1 just above the plasmon, is looked for only where the plasmon lies under 5 eV.", "At 633 nm, by axis, ε is −0.12 + 30i across c and −0.64 + 7.9i along c. Depending on the polarisation, it reflects 60% across c and 40% along c, a contrast of 20 points.", "The absorption of a small sphere of it in water has no strong, clear peak between 0.5 and 5 eV, but rises to 47 μm² per μm³ by 5 eV. The sphere's plasmon needs ε₁ near −3.5 and a small ε₂.", "From 2.01 eV to 3.85 eV, ε₁ is negative for one polarisation and positive for another, and that is the widest of several such stretches. But to count as hyperbolic it has to be larger in size than ε₂ in both, and no such range is 0.05 eV wide. Within that stretch it comes nearest at 2.92 eV, where ε is −4.7 + 14i across c and 7.8 + 12i along c."]}, "run_times": {"this_property": ["r²SCAN single point with independent-particle optics (10 atoms, 300 k-points, 150-point k-mesh for the optics, 139 bands, k·p interpolation between the k-points): 85 s on 4 vCPUs (Intel Xeon)."]}}